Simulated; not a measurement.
{"formula": "YBiO4", "space_group": "P2_1/c", "property": "orbital make-up of the electronic states", "method": {"name": "r²SCAN, with Löwdin's projections of the states", "program": "our DFT code", "known_error": "In our tests on 61 crystals, our DFT code and VASP agreed within 0.05 eV on a centre and 1 point on a share nine times in ten, but another choice of orbitals often changes a share by 10 to 60% of itself, and typically moves a centre by 0.1 eV, or by 0.3 for an early metal's d and 0.7 for a metal's p."}, "notes": ["Our DFT code projects the states on free atoms' orbitals, made orthogonal by Löwdin's method, and our own script averages over energy, so counts and shares are approximate.", "A shell's centre is the mean energy of the middle 80% of its filled states, over all its element's atoms, and its marks are the means around their 10% and 90% points. Its count includes its share of the bonds, so a formally empty shell has one too.", "What a shell has below the lowest energy that is counted, as in the 2s bands of N, O and F, is left out, so its count can be short.", "Energies are from the valence-band top, and states are counted down to −12 eV, or −17 for Bi 6s. A shell may have gaps between its marks, so its centre is a mean and needn't be a level. Weight in a distant band can pull a mark far out, and the centre too.", "The shares of the highest filled and the lowest empty state are means over any states that are degenerate with them. Those within 0.3 eV can differ, since a flatter band nearby can outweigh that state.", "The rest of the states lies in shells that aren't named, such as most elements' outer s, or in no orbital, as between the atoms. Most metals' empty p shells aren't projected on, so their neighbours' counts and shares take in part of that weight.", "The d shell of Y is wide enough to take in part of the neighbours' states, so its weight in the filled states can be too high.", "These states are calculated without spin–orbit coupling, which would split Bi 6p.", "The remaining notes are on the crystal's structure and ground state.", "The gap in r²SCAN is typically 20 to 30% too narrow, by our tests."], "structure": {"cell": {"a": 7.716, "b": 5.446, "c": 7.712, "beta": 96.36}, "sites": [["Y", "4e", 0.1343, 0.2315, 0.3858], ["Bi", "4e", 0.3389, 0.7275, 0.1795], ["O", "4e", 0.1085, 0.5074, 0.1663], ["O", "4e", 0.1623, 0.0037, 0.112], ["O", "4e", 0.3296, 0.5941, 0.9249], ["O", "4e", 0.419, 0.0986, 0.8215]], "relaxed_in": "r²SCAN", "starting_structure": "a calculated one from the Alexandria database"}, "values": {"filled_shells": {"Y 4d": {"electrons_per_atom": 1.1, "centre_eV": -2.1, "lower_mark_eV": -4.0, "upper_mark_eV": -0.7}, "Bi 6s": {"electrons_per_atom": 1.0, "centre_eV": -8.52, "lower_mark_eV": -9.8, "upper_mark_eV": -6.3}, "Bi 6p": {"electrons_per_atom": 1.1, "centre_eV": -3.78, "lower_mark_eV": -5.0, "upper_mark_eV": -2.2}, "O 2p": {"electrons_per_atom": 4.9, "centre_eV": -1.71, "lower_mark_eV": -4.4, "upper_mark_eV": -0.3}}, "shares_within_0.3_eV_of_the_valence_band_top_percent": {"O 2p": 96, "Y 4d": 2, "the rest": 2}, "shares_within_0.3_eV_of_the_conduction_band_bottom_percent": {"O 2p": 57, "Bi 6s": 23, "Bi 6p": 2, "Y 4d": 1, "the rest": 18}, "shares_of_the_highest_filled_state_percent": {"O 2p": 97, "Y 4d": 1, "the rest": 2}, "shares_of_the_lowest_empty_state_percent": {"O 2p": 53, "Bi 6s": 23, "Bi 6p": 2, "the rest": 22}}, "ground_state": {"method": "r²SCAN", "program": "our DFT code", "energy_above_hull_meV_per_atom": 0, "magnetic_order": "none"}, "run_times": {"this_property": ["Our DFT code, r²SCAN single point with density of states (24 atoms, 80 k-points, 640-point k-mesh for the density of states): 48 s on 16 vCPUs (AMD EPYC)."]}}